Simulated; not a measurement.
{"formula": "Hf2Cu5Zn5", "space_group": "Pmmm", "property": "relaxed structure and formation energy", "method": {"name": "r²SCAN", "program": "dft", "known_error": "On alloys and other crystals with few anions or none in our tests, it missed measured formation enthalpies by 0.05 eV per atom and volumes by 1.5% on average. Its competing phases and elements may have used any of our builds. Put on one zero, their energies agreed within 0.13 meV per atom in nine of ten, but about one magnetic run in fifty ended in another state."}, "notes": ["A learned potential took the relaxation's first steps, and DFT finished it. No distortion of lower symmetry was looked for, except any that an order of spins or orbitals brings, so the crystal may be unstable against one.", "The values with spin–orbit coupling rest on a further run, with no atom moved. All the others leave it out.", "The hull is built from a list of measured and predicted phases of these elements, in the same method. Most of those were relaxed by a learned potential and then loosely by DFT, which in a few left the potential's cell as it was.", "In our tests the cohesive energies of 22 transition metals missed by 0.4 eV per atom on average, and a compound carries its elements' errors in proportion.", "The states at the Fermi level are averaged over about 0.1 eV.", "A label such as Hf1 counts that element's sites, in the structure's order.", "The formation energy is relative to hcp Hf, fcc Cu and hcp Zn.", "Our list of phases has no other structure of this formula, so none was compared."], "values": {"formation_energy_eV_per_atom": -0.171, "energy_above_hull_meV_per_atom": 28, "cohesive_energy_eV_per_atom": 3.47, "band_gap_eV": 0.0, "states_at_fermi_level_per_eV_per_atom": 0.3, "unenhanced_sommerfeld_coefficient_mJ_per_K2_per_mol_of_atoms": 0.7, "density_g_per_cm3": 9.8, "volume_Å3_per_atom": 14.14, "magnetic_order": "none", "formation_energy_with_spin_orbit_eV_per_atom": -0.169, "band_gap_with_spin_orbit_eV": 0.0, "states_at_fermi_level_with_spin_orbit_per_eV_per_atom": 0.3, "dimensions_of_bonding": 3, "is_polar": false, "nearest_neighbours_Å": {"Cu–Zn": 2.41, "Zn–Zn": 2.45, "Cu–Cu": 2.48, "Hf–Cu": 2.81}, "neighbours": {"Hf1": "6 Cu (4 at 2.82 and 2 at 2.83 Å) and 12 Zn (4 at 3.20 and 8 at 3.21 Å)", "Hf2": "10 Cu (2 at 2.81, 4 at 2.82 and 4 at 3.20 Å) and 8 Zn at 3.16 Å", "Cu1": "4 Zn at 2.41 Å, 4 Cu at 2.48 Å and 4 Hf at 3.20 Å [distorted icosahedron]", "Cu2": "5 Cu (2 at 2.48, 1 at 2.78 and 2 at 2.83 Å), 4 Zn at 2.49 Å and 3 Hf (2 at 2.82 and 1 at 2.83 Å)", "Cu3": "6 Zn (2 at 2.49 and 4 at 2.50 Å), 3 Cu (1 at 2.81 and 2 at 2.83 Å) and 3 Hf (1 at 2.81 and 2 at 2.82 Å)", "Zn1": "4 Zn at 2.47 Å, 4 Cu at 2.49 Å and 4 Hf at 3.20 Å [icosahedron]", "Zn2": "5 Cu (1 at 2.41, 2 at 2.49 and 2 at 2.50 Å), 3 Zn (2 at 2.45 and 1 at 2.47 Å) and 4 Hf (2 at 3.16 and 2 at 3.21 Å) [distorted icosahedron]"}, "lowest_mixture_of_other_formulas": [{"formula": "Hf6Cu7Zn16", "space_group": "Fm-3m", "share_of_atoms": 0.507, "formation_energy_eV_per_atom": -0.238, "structure_is_from": "the Materials Project"}, {"formula": "HfCu4Zn", "space_group": "F-43m", "share_of_atoms": 0.371, "formation_energy_eV_per_atom": -0.169, "structure_is_from": "OQMD"}, {"formula": "Cu5Zn8", "space_group": "I-43m", "share_of_atoms": 0.122, "formation_energy_eV_per_atom": -0.126, "structure_is_from": "the Materials Project"}], "energy_above_that_mixture_meV_per_atom": 28}, "structure": {"cell": {"a": 4.109, "b": 4.897, "c": 8.435}, "sites": [["Hf", "1a", 0, 0, 0], ["Hf", "1g", 0, 0.5, 0.5], ["Cu", "1d", 0.5, 0, 0.5], ["Cu", "2q", 0, 0, 0.3352], ["Cu", "2r", 0, 0.5, 0.1665], ["Zn", "1f", 0.5, 0.5, 0], ["Zn", "4v", 0.5, 0.2501, 0.2546]], "relaxed_in": "r²SCAN", "before_relaxation": {"source": "a calculated one from the Alexandria database", "space_group": "Pmmm", "cell": {"a": 4.163, "b": 4.936, "c": 8.556}, "sites": [["Hf", "1a", 0, 0, 0], ["Hf", "1g", 0, 0.5, 0.5], ["Cu", "1d", 0.5, 0, 0.5], ["Cu", "2q", 0, 0, 0.3354], ["Cu", "2r", 0, 0.5, 0.1669], ["Zn", "1f", 0.5, 0.5, 0], ["Zn", "4v", 0.5, 0.2503, 0.2549]]}}, "notes_on_the_results": {"notes": ["No lower state came from starting with parallel or opposed spins."]}, "run_times": {"relaxation_and_ground_state": ["The learned potential PET-MAD, first guess at the structure, which DFT may not use (12 atoms): 13 s on 4 vCPUs (AMD EPYC).", "r²SCAN single point, 8 runs (12 atoms): from 20 s (60 k-points, spin-polarised) to 60 s (504 k-points) on 4 vCPUs (Intel Xeon), summing to 4.4 min.", "r²SCAN single point, 4 runs (24 atoms, spin-polarised, light settings): from 14 s (90 k-points) to 38 s (108 k-points) on 16 vCPUs, summing to 1.7 min.", "r²SCAN relaxation, 2 runs (12 atoms): 10 s (504 k-points, 4 steps) and 12 s (252 k-points, 6 steps) on 16 vCPUs (AMD EPYC).", "r²SCAN single point with band energies (12 atoms, 252 k-points, bands at 236 k-points): 22 s on 16 vCPUs (Intel Xeon).", "r²SCAN single point with density of states (12 atoms, 108 k-points, 864-point k-mesh for the density of states): 7 s on 16 vCPUs (AMD EPYC).", "r²SCAN+SOC single point with density of states (12 atoms, 108 k-points, 864-point k-mesh for the density of states): 1.7 min on 16 vCPUs (Intel Xeon).", "Together these used 87 vCPU-minutes."]}}